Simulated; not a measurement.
{"formula": "YPt2", "space_group": "Fd-3m", "property": "electric field gradients and quadrupole couplings", "method": {"name": "r²SCAN", "program": "dft", "known_error": "In our tests on 74 crystals, 83 quadrupole couplings of various elements lay typically 10% from the measured ones, and within 25% four times in five, though small ones can be far off."}, "notes": ["The gradients are for atoms at rest. Vzz is the tensor's principal value of largest size.", "Spin–orbit coupling is left out, which can move the gradients at and beside Pt. In our tests it moved some heavy elements' by next to nothing, and Bi's in Bi₂Se₃ by over half.", "The remaining notes are on the crystal's structure and ground state.", "A real form can lie above another if it is made at high pressure or temperature. DFT can also misrank two forms, as r²SCAN puts rutile above anatase, and hcp Co above bcc."], "values": {"sites": {"Y": {"Vzz_1e21_V_per_m2": 0.0}, "Pt": {"Vzz_1e21_V_per_m2": null}}}, "structure": {"origin_choice": 2, "cell": {"a": 7.647}, "sites": [["Y", "8a", 0.125, 0.125, 0.125], ["Pt", "16d", 0.5, 0.5, 0.5]], "relaxed_in": "r²SCAN", "starting_structure": "a measured one from the Crystallography Open Database"}, "ground_state": {"method": "r²SCAN", "program": "dft", "energy_above_hull_meV_per_atom": 45, "magnetic_order": "none"}, "notes_on_the_results": {"notes": ["In 10²¹ V/m², Vzz comes out as −23.0 (asymmetry 0.00) at Pt. That isn't given as a value, since it's what is left of large parts that cancel, on which our codes have disagreed.", "The remaining notes are on the crystal's structure and ground state.", "The crystal lies 45 meV per atom above another structure of this formula, one from our own calculations in space group Cmcm."]}, "run_times": {"this_property": ["r²SCAN single point with electric field gradients, 2 runs (6 atoms): 7 s (12×12×12 k-mesh) and 16 s (15×15×15 k-mesh) on 4 vCPUs."]}}